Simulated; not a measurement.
{"subject": "A step of wet etching: the Si–O bond of Si(OSiH₃)₂F–OSiH₃, attacked in water by water, helped by ethylenediamine, with 3 further water molecules", "context": "The cluster is a free molecule that stands for one site of SiO₂, with no lattice to hold it. The etchant is met in amine etchants and strippers. Clusters and etchants are crossed systematically, so this needn't be a workable etch, and one step's rate isn't a film's etch rate.", "cluster_smiles": "F[Si:1](O[SiH3])(O[SiH3])[O:2][SiH3]", "etchant_smiles": "[OH2:3].NCCN", "numbered_atoms": "1 is the centre, 2 leaves it, and 3 or an atom like it attacks. Protons on N, O, S and halogens are free to move, so the names are of the starting forms.", "total_charge": 0, "method": {"search": "A learned potential (OrbMol-v2), with a correction for the solvent that we fitted to DFT, searched at random for the complexes, intermediates and saddles, with protons passing directly or by way of the other molecules. It kept only paths on which the named etchant breaks the named bond, though a water may bind the centre too, and which leave the cluster's other bonds whole. So an attack by another of the molecules, on another bond or on a capping group may be faster. Most of that search ran on a quicker network that we taught to copy the potential, which then refined the lowest. All structures are closed shells, so no path by way of radicals, or of the solid's own electrons and holes, was searched.", "structures_and_vibrations": "B3LYP-D4 in PySCF, in a C-PCM continuum of water with SMD's radii (but at least 2 Å for metals), then converged the lowest candidates, followed each saddle downhill to both its ends by relaxations in short steps, and gave the vibrations, by differences of its forces. Its basis is def2-SVP on H to F, and def2-TZVP on heavier atoms without the main groups' f functions, with diffuse functions on N, chalcogens and halogens. Every structure, vibration and energy here is from DFT or beyond. ", "energies": "Final energies are single points by PySCF, in the def2-TZVPD basis with density fitting, in SMD's continuum of water at 25 °C, with SMD18's radii for Br and I and at least 2 Å for each metal. Elements past Kr have def2's scalar-relativistic core potentials, and there is no other relativity, no spin–orbit coupling and no counterpoise correction. The second continuum is C-PCM, with 1.2 times the van der Waals radii (1.32 Å for H, and at least 2.4 Å for metals) and no surface tensions. The values in a vacuum are on the same structures. There most ions with two or more negative charges don't bind their last electrons, which only the basis holds in. CCSD(T) is a composite estimate of its basis limit in a vacuum, with ωB97M-V's solvation energy added: Hartree–Fock in quadruple zeta, MP2's correlation extrapolated from triple and quadruple zeta (both by PySCF), and Psi4's DLPNO-CCSD(T) less its local MP2 in triple zeta, with its normal cut-offs, but for a tight one on pairs and looser ones on triples. The bases are jun-cc-pV(n+d)Z for H, B to F and Al to Cl, cc-pwCVnZ for the d block, and aug-cc-pwCVnZ less its highest diffuse shell for the heavier p block, with core potentials from Cu on. The d block's outer cores and the heavier p block's d shells are correlated, and other cores are frozen. On 14 small reactions of ours, the local approximation was 0.014 eV (0.6% of their mean size) from canonical CCSD(T) on average, and at most 0.04 eV (3%), and bound every complex a little too weakly.", "charges_and_bond_orders": "Charges, Wiberg's bond orders (both in intrinsic atomic orbitals) and frontier levels are ωB97M-V's in SMD. Atoms are numbered by their lines in that point's own structure, and angles are in degrees.", "free_energies": "A free energy adds to each method's energy the zero-point and thermal terms of a rigid rotor and harmonic oscillator, with Grimme's free-rotor entropy for soft modes, at 1 mol/L. Each state is the lowest arrangement that was found for it, with no symmetry number or entropy of conformers, so values are for one bond. Changes of conformer and of hydrogen bonds, the moves of protons away from an intermediate's centre or within the reactants' and products' complexes, and a metal's uptake of water are all taken to be fast.", "barriers_and_rates": "The barrier is the largest rise in free energy along the path, from the separate reactants, their complex, or any intermediate that is reached before that rise's top. B3LYP-D4, with estimated thermal terms, judges which minima off the path are so reached. But where such a minimum seemed deep enough to raise the barrier, and its way in lay within about 30 kJ/mol of that top, ωB97M-V at 25 °C settles it for all methods. Every method's barrier is along the path that is lowest by ωB97M-V, which needn't be its own lowest. Rates are Eyring's, with no tunnelling or recrossing. The continuum is that of pure water at 25 °C at every temperature, which is a rough stand-in for a hot or concentrated bath, and its own entropy is counted in the energy. Bringing molecules together costs a gas's entropy here, so a barrier from the separate reactants probably grows too fast with temperature, by roughly 15 kJ/mol in 100 K, and these rates give no reliable activation energy."}, "known_errors": "These calculations missed their check against measurements, in every method. On 31 measured rates of molecules in water, ωB97M-V's barriers are 13 kJ/mol (17%) off on average, which is over a hundredfold in rate. It orders 49 of 53 clearly different pairs of molecules' rates rightly, but its differences are about as far off as the measured ones are large. Against 19 etch rates of Si, Ge and their compounds, each taken as one site's barrier, it's 27 kJ/mol (30%) off, and orders only 16 of 21 clear pairs rightly, so it doesn't predict selectivities. Its 22 activation energies are 30 kJ/mol (51%) too low on average. No molecule tested an oxidation, fluoride's attack on Si, or any bond of Si or Ge but Si–O, and nothing tested HfO₂, ZrO₂, a low-k film or any III–V compound but AlN. For Si–O bonds, ωB97M-V's barriers are 13 kJ/mol (19%) too high on average for four methylsiloxanes with H₃O⁺ and OH⁻, but 30 (30%) too low against six etch rates of silica. Water's own path also runs in such a bath, so a barrier above water's doesn't mean that this etchant slows the step. In our own tests, three new searches in place of the one, with an earlier and less thorough way of following them up, moved 102 barriers by 4 kJ/mol (6%) on average, 13 of them by over 10, and by at most 26. Converging and vibrating the structures again in a triple-zeta basis on every atom moved 21 smaller cases' barriers by 1.2 kJ/mol (1.4%) on average, and by at most 4. The forces leave out the grid's response. Adding it, on a finer grid, moved 34 structures' free energies by 0.3 kJ/mol on average (0.4% of a typical barrier), and by at most 3.", "separate_reactants": {"about": "The zero of every level is the cluster alone at 1 mol/L, and the etchant together with its waters at 1 mol/L, each in the continuum.", "cluster": {"centre": "Si2", "centre's_charge": 2.02, "centre's_neighbours": [{"atoms": "Si2–O7", "group": "O(Si), which leaves", "length_ang": 1.605, "bond_order": 0.75, "charge": -1.02, "hydrogen_bonds_accepted": 0}, {"atoms": "Si2–F1", "group": "F", "length_ang": 1.605, "bond_order": 0.63, "charge": -0.58, "hydrogen_bonds_accepted": 0, "angle_from_the_leaving_atom": 107}, {"atoms": "Si2–O3", "group": "O(Si)", "length_ang": 1.606, "bond_order": 0.75, "charge": -1.02, "hydrogen_bonds_accepted": 0, "angle_from_the_leaving_atom": 112}, {"atoms": "Si2–O5", "group": "O(Si)", "length_ang": 1.606, "bond_order": 0.75, "charge": -1.02, "hydrogen_bonds_accepted": 0, "angle_from_the_leaving_atom": 112}], "highest_filled_eV": -11.24, "lowest_empty_eV": 0.705}, "etchant_with_its_waters": {"molecules": "C₂H₈N₂ + 4 H₂O", "highest_filled_eV": -9.673}}, "mechanism": "associative: the centre takes a new group, and the bond breaks afterwards", "lowest_path_found": [{"point": "the reactants' complex", "molecules": "Si₄H₉O₃F + C₂H₈N₂ + 4 H₂O", "free_energy_at_25_C_kJ_per_mol": {"ωB97M-V": 35.2, "PBE0-D3(BJ)": 35.2, "r²SCAN-D4": 34.2, "LC-ωPBE-D3(BJ)": 34.7, "ωB97M-V in C-PCM": 39.2}, "energy_without_thermal_terms_by_ωB97M-V_kJ_per_mol": -32.8, "centre": "Si2", "centre's_charge": 2.0, "centre's_neighbours": [{"atoms": "Si2–O7", "group": "O(Si), which leaves", "length_ang": 1.617, "bond_order": 0.74, "charge": -1.01, "hydrogen_bonds_accepted": 1}, {"atoms": "Si2–F1", "group": "F", "length_ang": 1.607, "bond_order": 0.63, "charge": -0.57, "hydrogen_bonds_accepted": 0, "angle_from_the_leaving_atom": 107}, {"atoms": "Si2–O3", "group": "O(Si)", "length_ang": 1.595, "bond_order": 0.77, "charge": -1.01, "hydrogen_bonds_accepted": 0, "angle_from_the_leaving_atom": 109}, {"atoms": "Si2–O5", "group": "O(Si)", "length_ang": 1.606, "bond_order": 0.75, "charge": -1.01, "hydrogen_bonds_accepted": 0, "angle_from_the_leaving_atom": 112}]}, {"point": "saddle 1", "what": "Between the two ends of its descents, Si2–O15 forms and H38 moves from O15 to N10.", "unstable_mode_per_cm": "130i", "that_mode_mostly_changes": ["Si2–O15"], "free_energy_at_25_C_kJ_per_mol": {"ωB97M-V": 40.1, "PBE0-D3(BJ)": 45.7, "r²SCAN-D4": 41.3, "LC-ωPBE-D3(BJ)": 42.6, "ωB97M-V in C-PCM": 38.7}, "energy_without_thermal_terms_by_ωB97M-V_kJ_per_mol": -24.5, "centre": "Si2", "centre's_charge": 1.95, "centre's_neighbours": [{"atoms": "Si2–O7", "group": "O(Si), which leaves", "length_ang": 1.618, "bond_order": 0.75, "charge": -1.01, "hydrogen_bonds_accepted": 0}, {"atoms": "Si2–F1", "group": "F", "length_ang": 1.647, "bond_order": 0.57, "charge": -0.6, "hydrogen_bonds_accepted": 0, "angle_from_the_leaving_atom": 99}, {"atoms": "Si2–O3", "group": "O(Si)", "length_ang": 1.624, "bond_order": 0.72, "charge": -1.01, "hydrogen_bonds_accepted": 0, "angle_from_the_leaving_atom": 118}, {"atoms": "Si2–O5", "group": "O(Si)", "length_ang": 1.619, "bond_order": 0.73, "charge": -1.01, "hydrogen_bonds_accepted": 0, "angle_from_the_leaving_atom": 117}, {"atoms": "Si2–O15", "group": "OH₂", "length_ang": 2.392, "bond_order": 0.17, "charge": -0.76, "hydrogen_bonds_accepted": 0, "angle_from_the_leaving_atom": 80}]}, {"point": "intermediate 1", "what": "an adduct", "molecules": "Si₄H₁₀O₄F⁻ + C₂H₉N₂⁺ + 3 H₂O", "free_energy_at_25_C_kJ_per_mol": {"ωB97M-V": -7.0, "PBE0-D3(BJ)": -5.0, "r²SCAN-D4": -11.0, "LC-ωPBE-D3(BJ)": -9.5, "ωB97M-V in C-PCM": -4.1}, "energy_without_thermal_terms_by_ωB97M-V_kJ_per_mol": -92.4, "centre": "Si2", "centre's_charge": 1.88, "centre's_neighbours": [{"atoms": "Si2–O7", "group": "O(Si), which leaves", "length_ang": 1.777, "bond_order": 0.51, "charge": -1.01, "hydrogen_bonds_accepted": 1}, {"atoms": "Si2–F1", "group": "F", "length_ang": 1.768, "bond_order": 0.44, "charge": -0.61, "hydrogen_bonds_accepted": 1, "angle_from_the_leaving_atom": 179}, {"atoms": "Si2–O3", "group": "O(Si)", "length_ang": 1.672, "bond_order": 0.66, "charge": -1.02, "hydrogen_bonds_accepted": 0, "angle_from_the_leaving_atom": 92}, {"atoms": "Si2–O5", "group": "O(Si)", "length_ang": 1.672, "bond_order": 0.66, "charge": -1.01, "hydrogen_bonds_accepted": 0, "angle_from_the_leaving_atom": 90}, {"atoms": "Si2–O15", "group": "OH", "length_ang": 1.661, "bond_order": 0.73, "charge": -0.9, "hydrogen_bonds_accepted": 1, "angle_from_the_leaving_atom": 93}]}, {"point": "saddle 2", "what": "Between the two ends of its descents, H29 moves from O15 to N10.", "unstable_mode_per_cm": "777i", "that_mode_mostly_changes": ["O15–H29", "N10–H29"], "free_energy_at_25_C_kJ_per_mol": {"ωB97M-V": 11.0, "PBE0-D3(BJ)": 6.7, "r²SCAN-D4": -1.7, "LC-ωPBE-D3(BJ)": 3.2, "ωB97M-V in C-PCM": 16.7}, "energy_without_thermal_terms_by_ωB97M-V_kJ_per_mol": -62.9, "note": "By ωB97M-V, with the thermal terms, it lies under a neighbouring minimum, and so is no barrier from that side.", "centre": "Si2", "centre's_charge": 1.87, "centre's_neighbours": [{"atoms": "Si2–O7", "group": "O(Si), which leaves", "length_ang": 1.823, "bond_order": 0.47, "charge": -1.01, "hydrogen_bonds_accepted": 1}, {"atoms": "Si2–F1", "group": "F", "length_ang": 1.745, "bond_order": 0.47, "charge": -0.65, "hydrogen_bonds_accepted": 0, "angle_from_the_leaving_atom": 176}, {"atoms": "Si2–O3", "group": "O(Si)", "length_ang": 1.681, "bond_order": 0.66, "charge": -1.02, "hydrogen_bonds_accepted": 0, "angle_from_the_leaving_atom": 90}, {"atoms": "Si2–O5", "group": "O(Si)", "length_ang": 1.682, "bond_order": 0.64, "charge": -1.01, "hydrogen_bonds_accepted": 0, "angle_from_the_leaving_atom": 88}, {"atoms": "Si2–O15", "group": "O", "length_ang": 1.641, "bond_order": 0.77, "charge": -0.96, "hydrogen_bonds_accepted": 3, "angle_from_the_leaving_atom": 92}], "other_changing_bonds": [{"atoms": "N10–H29", "length_ang": 1.255, "bond_order": 0.47}, {"atoms": "O15–H29", "length_ang": 1.248, "bond_order": 0.39}]}, {"point": "intermediate 2", "what": "an adduct", "molecules": "Si₄H₉O₄F²⁻ + C₂H₁₀N₂²⁺ + 3 H₂O", "free_energy_at_25_C_kJ_per_mol": {"ωB97M-V": 18.9, "PBE0-D3(BJ)": 15.6, "r²SCAN-D4": 6.4, "LC-ωPBE-D3(BJ)": 12.2, "ωB97M-V in C-PCM": 27.6}, "energy_without_thermal_terms_by_ωB97M-V_kJ_per_mol": -64.1, "centre": "Si2", "centre's_charge": 1.84, "centre's_neighbours": [{"atoms": "Si2–O7", "group": "O(Si), which leaves", "length_ang": 1.8, "bond_order": 0.49, "charge": -1.01, "hydrogen_bonds_accepted": 1}, {"atoms": "Si2–F1", "group": "F", "length_ang": 1.796, "bond_order": 0.43, "charge": -0.64, "hydrogen_bonds_accepted": 0, "angle_from_the_leaving_atom": 174}, {"atoms": "Si2–O3", "group": "O(Si)", "length_ang": 1.685, "bond_order": 0.65, "charge": -1.02, "hydrogen_bonds_accepted": 0, "angle_from_the_leaving_atom": 89}, {"atoms": "Si2–O5", "group": "O(Si)", "length_ang": 1.685, "bond_order": 0.64, "charge": -1.0, "hydrogen_bonds_accepted": 0, "angle_from_the_leaving_atom": 89}, {"atoms": "Si2–O15", "group": "O", "length_ang": 1.625, "bond_order": 0.82, "charge": -1.01, "hydrogen_bonds_accepted": 3, "angle_from_the_leaving_atom": 94}]}, {"point": "saddle 3", "what": "Between the two ends of its descents, Si2–O7 breaks.", "unstable_mode_per_cm": "167i", "that_mode_mostly_changes": ["Si2–O7"], "free_energy_at_25_C_kJ_per_mol": {"ωB97M-V": 35.2, "PBE0-D3(BJ)": 30.4, "r²SCAN-D4": 24.0, "LC-ωPBE-D3(BJ)": 29.2, "ωB97M-V in C-PCM": 41.0}, "energy_without_thermal_terms_by_ωB97M-V_kJ_per_mol": -48.1, "centre": "Si2", "centre's_charge": 1.89, "centre's_neighbours": [{"atoms": "Si2–O7", "group": "O(Si), which leaves", "length_ang": 2.299, "bond_order": 0.2, "charge": -1.03, "hydrogen_bonds_accepted": 1}, {"atoms": "Si2–F1", "group": "F", "length_ang": 1.68, "bond_order": 0.53, "charge": -0.64, "hydrogen_bonds_accepted": 0, "angle_from_the_leaving_atom": 173}, {"atoms": "Si2–O3", "group": "O(Si)", "length_ang": 1.646, "bond_order": 0.71, "charge": -1.01, "hydrogen_bonds_accepted": 0, "angle_from_the_leaving_atom": 80}, {"atoms": "Si2–O5", "group": "O(Si)", "length_ang": 1.653, "bond_order": 0.67, "charge": -1.01, "hydrogen_bonds_accepted": 0, "angle_from_the_leaving_atom": 83}, {"atoms": "Si2–O15", "group": "O", "length_ang": 1.596, "bond_order": 0.88, "charge": -1.02, "hydrogen_bonds_accepted": 3, "angle_from_the_leaving_atom": 86}]}, {"point": "the products' complex", "molecules": "Si₃H₆O₃F⁻ + C₂H₁₀N₂²⁺ + SiH₃O⁻ + 3 H₂O", "free_energy_at_25_C_kJ_per_mol": {"ωB97M-V": 9.6, "PBE0-D3(BJ)": -1.5, "r²SCAN-D4": -2.1, "LC-ωPBE-D3(BJ)": -0.3, "ωB97M-V in C-PCM": 23.0}, "energy_without_thermal_terms_by_ωB97M-V_kJ_per_mol": -61.9, "centre": "Si2", "centre's_charge": 1.93, "centre's_neighbours": [{"atoms": "Si2–O7", "group": "O(Si), which leaves", "length_ang": 4.469, "bond_order": 0, "charge": -1.04, "hydrogen_bonds_accepted": 3}, {"atoms": "Si2–F1", "group": "F", "length_ang": 1.628, "bond_order": 0.59, "charge": -0.6, "hydrogen_bonds_accepted": 0}, {"atoms": "Si2–O3", "group": "O(Si)", "length_ang": 1.641, "bond_order": 0.69, "charge": -1.02, "hydrogen_bonds_accepted": 0}, {"atoms": "Si2–O5", "group": "O(Si)", "length_ang": 1.633, "bond_order": 0.7, "charge": -1.02, "hydrogen_bonds_accepted": 0}, {"atoms": "Si2–O15", "group": "O", "length_ang": 1.571, "bond_order": 1.0, "charge": -1.09, "hydrogen_bonds_accepted": 2}]}], "barrier": {"at_25_C_kJ_per_mol": {"ωB97M-V": 42.2, "PBE0-D3(BJ)": 45.7, "r²SCAN-D4": 41.3, "LC-ωPBE-D3(BJ)": 42.6, "ωB97M-V in C-PCM": 45.1}, "range_over_the_methods_kJ_per_mol": 4.4, "that_range_as_percent_of_ωB97M-V's_barrier": 10, "by_ωB97M-V_it_runs": "from intermediate 1 to saddle 3", "its_parts_by_ωB97M-V_kJ_per_mol": {"energy_in_a_vacuum": 83.2, "the_continuum": -38.9, "zero_point_energy": -3.7, "thermal_enthalpy": -1.9, "minus_T_times_entropy": 3.5}, "the_same_rise_by_the_structures'_B3LYP-D4_kJ_per_mol": 32.2}, "rates": [{"celsius": 25, "barrier_by_ωB97M-V_kJ_per_mol": 42.2, "log10_of_the_rate_per_second_with_1_mol_per_L_of_etchant": {"ωB97M-V": 5.4, "PBE0-D3(BJ)": 4.8, "r²SCAN-D4": 5.6, "LC-ωPBE-D3(BJ)": 5.3, "ωB97M-V in C-PCM": 4.9}}, {"celsius": 80, "barrier_by_ωB97M-V_kJ_per_mol": 51.0, "log10_of_the_rate_per_second_with_1_mol_per_L_of_etchant": {"ωB97M-V": 5.3, "PBE0-D3(BJ)": 4.5, "r²SCAN-D4": 5.2, "LC-ωPBE-D3(BJ)": 5.0, "ωB97M-V in C-PCM": 4.9}}], "net_reaction": {"about": "That bond's reaction with the neutral reagent, between separate molecules in the continuum with no explicit water, each at 1 mol/L but for water, which is pure. Against eight measured equilibria, ωB97M-V's net reactions are 28 kJ/mol (109%) too favourable for the four in which HF replaces a borate's OH, and 6 (47%) off on average for the rest.", "smiles": "F[Si](O[SiH3])(O[SiH3])O[SiH3] + O >> O[SiH3] + O[Si](F)(O[SiH3])O[SiH3]", "free_energy_at_25_C_kJ_per_mol": {"ωB97M-V": 5.2, "PBE0-D3(BJ)": 6.0, "r²SCAN-D4": 4.6, "LC-ωPBE-D3(BJ)": 7.8, "CCSD(T)": 7.5, "ωB97M-V in C-PCM": 6.1}, "energy_without_thermal_terms_by_ωB97M-V_kJ_per_mol": 18.9}, "other_saddles_or_held_points": {"about": "These are the structures' own B3LYP-D4 energies, with no thermal terms, above the reactants' complex. None is on the paths above.", "list": [{"between": ["the products' complex", "intermediate 1"], "is_a_saddle": true, "energy_kJ_per_mol": -5.7, "changing_bonds_ang": ["Si–O 2.38", "N–H 1.13", "O–H 1.42"]}, {"between": ["intermediate 1", "an adduct"], "is_a_saddle": true, "energy_kJ_per_mol": 18.2, "changing_bonds_ang": ["N–H 1.37", "O–H 1.20", "O–H 1.21", "O–H 1.15"]}, {"between": ["the reactants' complex", "an adduct"], "is_a_saddle": true, "energy_kJ_per_mol": 19.3, "changing_bonds_ang": ["Si–O 2.33"]}]}, "starts_in_the_search": 9935, "series": ["Si–OSiH₃, with F or OSiH₃ on the centre, in which what changes is the number of OSiH₃ groups on the centre", "Si(OSiH₃)₂R–OSiH₃, in which what changes is the group R on the centre", "Si(OSiH₃)₂F–OSiH₃ with each etchant"], "structures_ang": {"the separate cluster": ["F -1.086 2.367 -0.563", "Si -0.433 0.937 -0.238", "O 0.934 1.213 0.558", "Si 2.558 0.988 0.772", "O -1.490 0.125 0.658", "Si -1.911 -0.629 2.069", "O -0.168 0.209 -1.644", "Si -0.313 -1.086 -2.662", "H 3.202 2.317 0.859", "H 2.765 0.236 2.030", "H 3.104 0.226 -0.376", "H -2.403 -1.984 1.737", "H -2.980 0.158 2.723", "H -0.724 -0.715 2.952", "H 1.004 -1.755 -2.765", "H -0.735 -0.583 -3.988", "H -1.322 -2.026 -2.122"], "the reactants' complex": ["F 1.680 2.335 -2.984", "Si 0.897 1.568 -1.809", "O -0.629 1.400 -2.243", "Si -2.214 1.789 -2.494", "O 1.044 2.444 -0.471", "Si 1.832 3.478 0.554", "O 1.574 0.108 -1.651", "Si 3.001 -0.683 -1.308", "O -2.455 -1.047 -0.208", "N -1.341 1.006 1.243", "C -0.682 0.549 2.477", "C 0.654 -0.131 2.204", "N 0.521 -1.331 1.367", "O -0.666 -1.886 -2.090", "O -0.255 -4.277 -0.682", "O -1.517 -3.085 1.565", "H -2.897 0.596 -3.034", "H -2.824 2.202 -1.211", "H -2.281 2.902 -3.468", "H 1.976 4.795 -0.107", "H 1.007 3.597 1.775", "H 3.164 2.921 0.881", "H 3.510 -0.210 -0.001", "H 3.981 -0.394 -2.378", "H 2.687 -2.125 -1.258", "H -2.018 -0.283 0.284", "H -1.329 -1.535 -1.440", "H -2.186 1.530 1.479", "H -0.736 1.664 0.748", "H -1.358 -0.161 2.982", "H -0.498 1.382 3.180", "H 1.354 0.600 1.757", "H 1.086 -0.434 3.170", "H 1.404 -1.841 1.340", "H -0.743 -2.433 1.646", "H 0.087 -1.276 -2.019", "H 0.303 -1.073 0.403", "H -0.707 -4.032 0.151", "H -0.329 -3.461 -1.227", "H -2.358 -1.800 0.411", "H -1.741 -3.364 2.465"], "saddle 1": ["F -1.193 0.324 3.666", "Si -0.824 -0.358 2.213", "O 0.750 0.029 2.116", "Si 1.986 0.738 2.947", "O -1.823 0.464 1.241", "Si -2.828 1.754 1.062", "O -1.208 -1.894 2.549", "Si -1.175 -3.406 1.876", "O -1.937 -0.762 -2.008", "N 2.156 -0.704 -0.956", "C 2.240 0.457 -1.859", "C 2.066 1.774 -1.115", "N 0.716 1.931 -0.555", "O -1.207 1.777 -2.437", "O -0.262 -1.379 0.125", "O -0.133 -2.406 -3.326", "H 3.242 0.408 2.237", "H 2.037 0.219 4.334", "H 1.795 2.208 2.970", "H -2.028 2.981 0.837", "H -3.666 1.925 2.273", "H -3.693 1.496 -0.111", "H -2.053 -3.500 0.689", "H 0.203 -3.838 1.559", "H -1.716 -4.302 2.929", "H -1.769 0.205 -2.186", "H -2.898 -0.874 -1.976", "H 2.359 -1.558 -1.479", "H 2.883 -0.638 -0.239", "H 3.208 0.493 -2.391", "H 1.452 0.354 -2.623", "H 2.847 1.852 -0.334", "H 2.241 2.598 -1.825", "H 0.540 1.212 0.147", "H 0.642 2.825 -0.066", "H -0.490 1.869 -1.716", "H -1.863 2.463 -2.243", "H 0.631 -1.090 -0.248", "H -0.918 -1.163 -0.573", "H 0.490 -2.643 -2.623", "H -0.801 -1.839 -2.878"], "intermediate 1": ["F 0.627 -1.465 -2.449", "Si 0.141 -1.248 -0.762", "O 1.757 -1.038 -0.390", "Si 2.642 -1.197 0.982", "O -0.495 -2.794 -0.775", "Si -0.584 -4.021 -1.861", "O -0.333 -1.059 0.940", "Si -1.230 -2.050 1.886", "O 2.433 0.213 -3.542", "N -2.499 1.407 0.337", "C -1.991 2.612 1.006", "C -1.168 2.282 2.239", "N 0.063 1.510 1.920", "O 0.717 2.081 -2.327", "O -0.763 0.057 -1.251", "O 1.739 2.806 0.075", "H 2.446 -0.059 1.913", "H 2.327 -2.459 1.696", "H 4.070 -1.222 0.579", "H -1.371 -3.643 -3.061", "H -1.273 -5.147 -1.182", "H 0.762 -4.479 -2.286", "H -1.400 -1.350 3.188", "H -2.583 -2.307 1.330", "H -0.568 -3.352 2.154", "H 2.367 0.146 -4.506", "H 1.814 -0.469 -3.195", "H -3.137 1.679 -0.414", "H -1.363 0.495 -0.568", "H -2.804 3.283 1.337", "H -1.377 3.178 0.288", "H -1.755 1.688 2.956", "H -0.858 3.212 2.735", "H 0.674 2.009 1.226", "H 0.626 1.368 2.766", "H 0.117 1.372 -1.984", "H 1.387 1.574 -2.837", "H -3.056 0.848 0.989", "H -0.145 0.554 1.539", "H 1.419 2.557 -0.834", "H 2.626 2.423 0.142"], "saddle 2": ["F 1.790 -1.182 -2.240", "Si 1.029 -1.125 -0.671", "O 2.559 -1.186 0.023", "Si 3.088 -1.380 1.562", "O 0.227 -2.559 -1.029", "Si 0.156 -3.533 -2.346", "O 0.281 -1.196 0.990", "Si -0.681 -2.365 1.611", "O -2.797 1.974 -2.667", "N -1.816 1.086 0.001", "C -1.672 2.224 0.931", "C -1.088 1.829 2.276", "N 0.287 1.268 2.170", "O -0.307 1.110 -3.412", "O 0.352 0.336 -0.986", "O 1.732 2.422 -0.023", "H 2.739 -0.231 2.435", "H 2.588 -2.629 2.188", "H 4.570 -1.462 1.495", "H 1.475 -4.130 -2.674", "H -0.366 -2.823 -3.540", "H -0.782 -4.636 -2.013", "H -0.053 -3.711 1.631", "H -0.955 -1.981 3.025", "H -1.994 -2.461 0.921", "H -2.832 2.940 -2.722", "H -1.897 1.730 -3.002", "H -2.319 1.394 -0.847", "H -0.721 0.658 -0.436", "H -2.652 2.688 1.121", "H -1.036 2.977 0.443", "H -1.714 1.073 2.773", "H -1.043 2.717 2.918", "H 0.726 1.204 3.095", "H 0.286 0.295 1.754", "H 0.024 0.796 -2.514", "H 0.309 1.806 -3.684", "H -2.368 0.334 0.423", "H 0.902 1.849 1.559", "H 2.680 2.227 -0.055", "H 1.292 1.653 -0.482"], "intermediate 2": ["F 1.757 -1.219 -1.948", "Si 0.879 -1.087 -0.386", "O 2.373 -1.130 0.391", "Si 3.907 -1.092 -0.189", "O 0.118 -2.540 -0.774", "Si 0.159 -3.494 -2.107", "O 0.065 -1.131 1.219", "Si -0.804 -2.336 1.895", "O -3.032 1.828 -2.273", "N -1.942 1.196 0.313", "C -1.667 2.339 1.214", "C -1.003 1.936 2.520", "N 0.340 1.322 2.331", "O -0.695 0.758 -3.177", "O 0.243 0.351 -0.794", "O 1.629 2.424 0.029", "H 4.258 -2.304 -0.969", "H 4.177 0.115 -1.012", "H 4.805 -1.041 0.995", "H 1.498 -4.089 -2.344", "H -0.282 -2.778 -3.331", "H -0.796 -4.606 -1.860", "H -0.057 -3.618 1.995", "H -1.137 -1.905 3.282", "H -2.092 -2.596 1.198", "H -3.037 2.766 -2.515", "H -2.207 1.459 -2.684", "H -2.482 1.506 -0.520", "H -1.011 0.763 -0.102", "H -2.616 2.837 1.459", "H -1.041 3.052 0.660", "H -1.622 1.215 3.073", "H -0.884 2.835 3.138", "H 0.841 1.272 3.225", "H 0.264 0.334 1.951", "H -0.803 -0.106 -3.603", "H -0.275 0.558 -2.272", "H -2.487 0.466 0.784", "H 0.928 1.863 1.658", "H 1.156 1.632 -0.378", "H 2.573 2.248 -0.091"], "saddle 3": ["F 2.222 -1.228 -2.384", "Si 1.419 -1.108 -0.913", "O 2.768 -1.371 -0.007", "Si 3.119 -1.400 1.604", "O 0.445 -2.425 -1.134", "Si -0.843 -2.870 -2.045", "O 0.493 -1.144 1.191", "Si -0.441 -2.350 1.715", "O -2.645 1.406 -2.746", "N -1.660 0.829 -0.134", "C -1.636 2.025 0.743", "C -1.097 1.746 2.135", "N 0.311 1.279 2.131", "O -0.031 1.118 -3.429", "O 0.768 0.343 -1.050", "O 1.884 2.457 0.038", "H 2.812 -0.138 2.313", "H 2.575 -2.571 2.327", "H 4.603 -1.545 1.635", "H -0.451 -3.030 -3.469", "H -1.921 -1.853 -1.962", "H -1.345 -4.166 -1.533", "H 0.174 -3.703 1.589", "H -0.774 -2.174 3.164", "H -1.756 -2.415 1.002", "H -2.926 2.325 -2.869", "H -1.710 1.373 -3.080", "H -2.164 1.043 -1.022", "H -0.663 0.540 -0.435", "H -2.662 2.407 0.843", "H -1.034 2.790 0.233", "H -1.703 0.980 2.641", "H -1.161 2.673 2.720", "H 0.398 0.255 1.755", "H 0.923 1.875 1.537", "H 0.449 1.927 -3.659", "H 0.338 0.830 -2.534", "H -2.133 0.035 0.311", "H 0.693 1.288 3.082", "H 1.524 1.642 -0.430", "H 2.835 2.302 0.126"], "the products' complex": ["F 3.887 -0.602 -1.765", "Si 2.373 -0.497 -1.175", "O 1.718 -1.950 -1.564", "Si 0.323 -2.632 -2.112", "O 2.566 -0.446 0.445", "Si 2.964 -1.205 1.844", "O -1.192 -0.698 1.512", "Si -0.897 -2.276 1.653", "O 0.098 0.842 -3.915", "N -0.167 1.394 2.684", "C 0.384 2.254 1.599", "C -0.604 2.435 0.458", "N -0.712 1.219 -0.382", "O -2.357 1.151 -2.752", "O 1.597 0.743 -1.747", "O -3.671 0.274 1.305", "H -0.856 -1.890 -1.604", "H 0.307 -2.606 -3.596", "H 0.274 -4.036 -1.646", "H 1.892 -0.970 2.839", "H 4.234 -0.634 2.356", "H 3.135 -2.662 1.627", "H 0.355 -2.701 0.960", "H -0.742 -2.706 3.078", "H -1.995 -3.110 1.075", "H 0.220 0.026 -4.423", "H 0.710 0.759 -3.121", "H 0.550 1.191 3.390", "H -0.943 1.862 3.166", "H 1.312 1.785 1.245", "H 0.631 3.233 2.030", "H -0.260 3.260 -0.179", "H -1.602 2.692 0.841", "H -1.444 1.315 -1.112", "H 0.197 1.039 -0.896", "H -2.751 1.966 -3.096", "H -1.511 1.039 -3.257", "H -0.548 0.448 2.290", "H -0.934 0.373 0.204", "H -2.757 -0.121 1.385", "H -3.782 0.442 0.358"]}, "run_times": ["search by a learned potential (OrbMol-v2) plus a model of solvation (41 atoms): 1,182 s on 32 vCPUs (AMD EPYC).", "convergence of saddles, with the descents to their ends, by B3LYP-D4 in C-PCM water, in PySCF, 6 runs (41 atoms): 1,035 to 3,195 s each on 16 vCPUs (AMD EPYC, Intel Xeon).", "relaxation of the lowest candidates by B3LYP-D4 in C-PCM water, in PySCF, 5 runs (41 atoms): 158 to 1,312 s each on 16 vCPUs (AMD EPYC, Intel Xeon).", "vibrations by B3LYP-D4 in C-PCM water, in PySCF, 14 runs (41 atoms): 828 to 1,718 s each on 32 vCPUs (AMD EPYC, Intel Xeon).", "def2-TZVPD single points in PySCF, in four functionals in SMD water, and in ωB97M-V also in C-PCM and a vacuum, 12 runs (41 atoms): 683 to 1,366 s each on 16 vCPUs (AMD EPYC, Intel Xeon).", "search by a learned potential (OrbMol-v2) plus a model of solvation, 3 runs (14 to 24 atoms): 109 to 1,442 s each on 16 vCPUs (AMD EPYC).", "relaxation of the lowest candidates by B3LYP-D4 in C-PCM water, in PySCF, 2 runs (17 to 24 atoms): 213 to 288 s each on 8 vCPUs (AMD EPYC, Intel Xeon).", "vibrations by B3LYP-D4 in C-PCM water, in PySCF, 3 runs (14 to 24 atoms): 130 to 399 s each on 16 vCPUs (AMD EPYC).", "search by a learned potential (OrbMol-v2) plus a model of solvation, 2 runs (3 to 6 atoms): 10 to 18 s each on 4 vCPUs (AMD EPYC).", "relaxation of the lowest candidates by B3LYP-D4 in C-PCM water, in PySCF, 3 runs (3 to 14 atoms): 17 to 327 s each on 4 vCPUs (AMD EPYC).", "vibrations by B3LYP-D4 in C-PCM water, in PySCF, 2 runs (3 to 6 atoms): 7 to 21 s each on 4 vCPUs (AMD EPYC).", "def2-TZVPD single points in PySCF, in four functionals in SMD water, and in ωB97M-V also in C-PCM and a vacuum, 5 runs (3 to 24 atoms): 18 to 461 s each on 4 vCPUs (AMD EPYC)."]}